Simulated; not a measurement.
{"property": "core-level binding energies and their shifts (XPS)", "surface": "Mo(110), with half a layer of O in threefold hollows (2×1)", "species": "aniline (aniline), adsorbed whole. Its N is bonded to 1 Mo of the surface.", "structure_from": "r²SCAN+rVV10 in our DFT code relaxed it, after a search with a learned potential. It's the lowest structure found in which the adsorbate stays whole, and its reactions, which may lead lower, weren't searched for. In that functional it lies at -1.38 eV from the clean slab and the free adsorbate.", "series": ["Core levels after adsorption of ammonia and the primary amines, RNH2, on Mo(110), with half a layer of O in threefold hollows (2×1), changing the group R", "Core levels after adsorption of substituted benzenes on Mo(110), with half a layer of O in threefold hollows (2×1), changing the substituent", "Core levels after adsorption of aniline on metals with adsorbed O, changing the metal, with its usual cover of O", "Core levels after adsorption of aniline on the metals, nitrides and oxides that meet in selective deposition, changing the surface"], "slab": "The slab was cut from the bulk crystal, with 4 atomic layers. The lowest 2 are held at the bulk's places. Here its cell has 64 Mo, 8 O, N, 6 C and 7 H in all, on 1.12 nm², which makes 0.89 of the added species per nm². The pattern of O is borrowed from W(110).", "definition": "A binding energy is the energy that takes one electron out of that atom's core shell, with the other electrons relaxed and the nuclei held, as in the main line of an X-ray photoelectron spectrum (XPS). It counts from the Fermi level. For a shift from a gas, the clean face's work function is added. A shift is this line less the other, so that a positive one is a higher binding energy. Its initial-state part is the change in the depth of the shell's Kohn–Sham level without a hole, and its final-state part is the rest, which is negative where the hole is better screened. Satellites, multiplets and vibrations are left out.", "method": "Plane-wave PAW DFT in VASP 6.6.1, in r²SCAN, RPBE and PBEsol, all on that one structure, with a cutoff of 450 eV, real-space projectors, Gaussian smearing of 0.15 eV, a Γ-centred 3×3 mesh, and the Coulomb kernel cut off across the vacuum. The PAW files are Mo_sv, O, N_GW, C and H. Each energy is the difference of two self-consistent total energies, with and without the hole (ΔSCF). The hole is spherical and has no spin, and the rest of the core is frozen. The runs have no spin. The electron goes to the Fermi level. Our own classical correction, for a charge and its mirror image with the calculated dipole, takes out the repulsion of the hole's periodic images. Charges are Bader's, from critic2, and count the hole's own. They're only a rough guide to a shift, since a hole makes its atom's basin swell, and the border between two atoms of one element moves easily. So a species' gain of Bader electrons overstates what the hole draws from the slab, most of all where its atom is bonded to the surface. A bond here is a distance within about 0.4 Å of the sum of two covalent radii.", "scale": "The calculation gives only differences, so each functional is made to match one measured line of each element, which no shift depends on: N 1s at 405.52 eV in NH3 gas (as given by Jana and Herbert, 2023); C 1s at 290.84 eV in CH4 gas (as given by Wang and Chong, 2025); Mo 3d5/2 at 227.9 eV from the Fermi level in molybdenum (as given by the X-Ray Data Booklet).", "known_errors": "Our lab check was on faces of metals, clean and with atoms or small molecules. r²SCAN missed 19 measured shifts of the substrate's own top atoms by 0.07 eV on average, or 20% of their mean size (RPBE by 0.06 eV and PBEsol by 0.06 eV), and by 0.1 at most, and had the right sign in 15 of the 15 of 0.2 eV or more. It missed 34 binding energies by 0.20 eV on average, or 0.05% (RPBE by 0.26 eV and PBEsol by 0.27 eV), and by 0.7 at most. In a change of those from one species or surface to another it missed by 0.29 eV, or 23% of the changes' mean size. That met our own marks. It had no case like this one, with such a species on this sort of substrate, so these values' errors may be larger. On the molecules by which we chose the PAW files, r²SCAN's shifts differed on average from those of all-electron PySCF, whose whole core relaxes, by 0.04 eV for N (1%; 8 molecules; 0.02 eV in the final-state part alone), 0.05 eV for C (1%; 10 molecules; 0.03 eV in the final-state part alone) and 0.17 eV for Mo (3%; 4 molecules; 0.04 eV in the final-state part alone). In tests on Al, Cu or Ru, a line moved by 0.02 eV on average and 0.07 at most with the holes twice as far apart, at the same coverage (6 holes, in PBEsol); by 0.01 eV on average and 0.02 at most with a finer k-mesh (6 holes, in PBEsol); by 0.04 eV on average and 0.14 at most with a cutoff of 600 eV and exact projectors (6 holes, in r²SCAN). At the top of a tall species the holes' distance moved one by 0.11 eV. No thicker slab of a metal was tested. No shift of a surface species from a free molecule was checked against measurements, and such a one also has the error of the face's vacuum level. The lines are for this coverage, and include the field of the species in the other cells. In three PBEsol tests outside metals, a quarter of the coverage moved a line by 0.14 to 0.37 eV, or 14 to 27% of the species' change to the vacuum level. A line also depends on its structure: bonds 0.02 Å shorter moved one molecule's Hf 4f by 0.22 eV.", "substrate": {"about": "Its own lines are of a hole in a supercell of 64 atoms of the bulk crystal, at the slab's calculated lattice. The scales' crystals have lattices of their own, so even a pure metal's line can differ a little from the one that sets its scale.", "binding_energy_eV": {"Mo 3d5/2": {"r²SCAN": 227.9, "RPBE": 227.9, "PBEsol": 227.9}}, "clean_face's_work_function_eV": {"r²SCAN": 5.09, "RPBE": 4.9, "PBEsol": 5.16}, "work_function_with_the_species_in_r²SCAN_eV": 4.18}, "lines": [{"line": "N 1s", "atom": "N1", "which_is": "N in aniline, bonded to 2 H and C, and to Mo of the surface", "atoms_like_it_with_itself": 1, "bond_lengths_ang": {"H": [1.02, 1.02], "C": [1.44], "surface Mo": [2.4]}, "height_over_the_clean_face's_outermost_heavy_atom_ang": 1.3, "binding_energy_eV": {"r²SCAN": 400.21, "RPBE": 400.2, "PBEsol": 400.18}, "shifts": [{"from": "free aniline's N bonded to 2 H and C", "eV": {"r²SCAN": 0.02, "RPBE": -0.1, "PBEsol": 0.02}, "initial-state_part_in_r²SCAN_eV": 2.45, "final-state_part_in_r²SCAN_eV": -2.43}], "in_r²SCAN": {"bader_charge_without_and_with_the_hole_e": [-1.27, -1.29], "species'_gain_of_bader_electrons_with_the_hole": 0.36, "correction_for_the_hole's_images_already_included_eV": -0.05}}, {"line": "C 1s", "atom": "C2", "which_is": "C in aniline, bonded to 2 C and N", "atoms_like_it_with_itself": 1, "bond_lengths_ang": {"C": [1.39, 1.4], "N": [1.44]}, "height_over_the_clean_face's_outermost_heavy_atom_ang": 2.0, "binding_energy_eV": {"r²SCAN": 285.61, "RPBE": 285.53, "PBEsol": 285.61}, "shifts": [{"from": "free aniline's C bonded to N and 2 C", "eV": {"r²SCAN": -0.63, "RPBE": -0.76, "PBEsol": -0.64}, "initial-state_part_in_r²SCAN_eV": 1.5, "final-state_part_in_r²SCAN_eV": -2.13}], "in_r²SCAN": {"bader_charge_without_and_with_the_hole_e": [0.16, -0.89], "species'_gain_of_bader_electrons_with_the_hole": 0.57, "correction_for_the_hole's_images_already_included_eV": -0.05}}, {"line": "C 1s", "atom": "C3", "which_is": "C in aniline, bonded to H and 2 C", "atoms_like_it_with_itself": 5, "bond_lengths_ang": {"H": [1.08], "C": [1.39, 1.39]}, "height_over_the_clean_face's_outermost_heavy_atom_ang": 3.1, "binding_energy_eV": {"r²SCAN": 284.43, "RPBE": 284.39, "PBEsol": 284.42}, "shifts": [{"from": "free aniline's C bonded to H and 2 C (the one at 290.07 eV in r²SCAN, 1.39 and 1.39 Å from its heavy neighbours)", "eV": {"r²SCAN": -0.55, "RPBE": -0.67, "PBEsol": -0.56}, "initial-state_part_in_r²SCAN_eV": 1.38, "final-state_part_in_r²SCAN_eV": -1.93}], "in_r²SCAN": {"bader_charge_without_and_with_the_hole_e": [-0.01, -1.24], "species'_gain_of_bader_electrons_with_the_hole": 0.61, "range_of_the_like_atoms'_initial-state_shifts_from_this_one_eV": [-0.15, 0.04], "correction_for_the_hole's_images_already_included_eV": -0.08}}, {"line": "Mo 3d5/2", "atom": "Mo4", "which_is": "surface Mo bonded to O and 10 Mo, and to N of the species", "atoms_like_it_with_itself": 1, "bond_lengths_ang": {"O": [2.1], "Mo": "2.61 to 3.27", "species N": [2.4]}, "height_over_the_clean_face's_outermost_heavy_atom_ang": -1.0, "binding_energy_eV": {"r²SCAN": 228.12, "RPBE": 228.07, "PBEsol": 228.08}, "shifts": [{"from": "the substrate's own line", "eV": {"r²SCAN": 0.22, "RPBE": 0.17, "PBEsol": 0.18}, "initial-state_part_in_r²SCAN_eV": 0.39, "final-state_part_in_r²SCAN_eV": -0.17}], "in_r²SCAN": {"bader_charge_without_and_with_the_hole_e": [0.51, 0.08], "correction_for_the_hole's_images_already_included_eV": 0.0}}], "agreement_of_the_functionals": {"shifts_whose_sign_they_agree_on": 3, "shifts_whose_sign_they_disagree_on": 0, "other_shifts_within_0.1_eV_of_zero_in_one_or_more": 1, "their_mean_span": "0.11 eV, or 30% of the shifts' mean size"}, "clean_face's_top_atoms'_binding_energies_in_r²SCAN_eV": ["Mo bonded to 2 O and 10 Mo, 1.1 Å deep: 228.29", "Mo bonded to O and 10 Mo, 1.2 Å deep: 228.05", "Mo bonded to 14 Mo, 3.4 Å deep: 228.01"], "structure": {"about": "In Å, with z along the outward normal. The atoms with lines are numbered, and the rest of the species and the slab's nearest atoms follow.", "cell_ang": [[10.891, 0.0, 0.0], [-3.63, 10.268, 0.0], [0.0, 0.0, 22.0]], "atoms": ["N1 0.00 0.00 0.00", "C2 -0.03 1.27 0.67", "C3 1.10 3.06 1.80", "Mo4 0.52 0.12 -2.34", "C -1.21 2.02 0.66", "C -1.22 3.30 1.21", "C -0.06 3.83 1.76", "C 1.11 1.78 1.26", "H -0.85 -0.54 0.16", "H 0.79 -0.55 0.32", "H -2.13 1.59 0.28", "H -2.14 3.87 1.20", "H -0.06 4.84 2.17", "H 2.00 3.46 2.25", "H 2.02 1.19 1.27", "O 2.08 1.05 -1.29", "O -3.49 0.99 -1.32", "O -2.54 -1.56 -1.29", "Mo -2.08 0.05 -2.47", "Mo 1.45 -2.40 -2.49", "Mo -0.35 2.73 -2.47", "Mo -0.25 -1.17 -4.68", "O 2.87 -1.56 -1.28", "Mo 1.57 1.39 -4.63", "Mo 3.40 0.06 -2.44", "Mo -2.95 2.63 -2.44", "Mo -1.14 -2.52 -2.43", "Mo -1.15 1.38 -4.67", "O 1.09 3.58 -1.32", "Mo 2.51 2.63 -2.45", "Mo 2.47 -1.17 -4.63", "O -4.38 3.56 -1.30"]}, "run_times": ["the ground state of a slab in VASP, in PBEsol and then RPBE and then r²SCAN (86 atoms): 2,608 s on 16 vCPUs (AMD EPYC).", "a core hole of a slab in VASP, in PBEsol and then RPBE and then r²SCAN, 4 runs (86 atoms): 1,924 to 5,180 s each on 16 vCPUs (AMD EPYC)."]}